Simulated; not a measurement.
{"formula": "Cu2Ga2Se7Cl8", "space_group": "C2/c", "property": "Bader charges", "method": {"name": "r²SCAN+rVV10, with Bader's analysis of the density", "program": "our DFT code", "known_error": "In our tests on over 100 crystals, our DFT code's and VASP's mean charges of an element differed by 0.01 e in the median, and by about 0.3 e at most, in perchlorates, where our DFT code's match a calculation with all the electrons."}, "notes": ["Sites are numbered by element in the order of the structure's list, and are given only where an element's atoms differ by 0.05 e or more.", "A Bader charge is not an oxidation state: in a salt it's usually smaller, and in an alloy it also counts how the atoms share the space.", "Our own script averages the atoms' charges, and gives any maximum of the density on a bond between two like atoms of a non-metal or metalloid to those atoms.", "The remaining notes are on the crystal's structure and ground state.", "r²SCAN+rVV10 puts Cu's and Ag's filled d levels too high, so such a compound's gap is typically 1 to 2 eV too narrow, and can close."], "structure": {"cell": {"a": 9.094, "b": 16.108, "c": 14.353, "beta": 101.56}, "sites": [["Cu", "8f", 0.1374, 0.1069, 0.3722], ["Ga", "8f", 0.0025, 0.3098, 0.4997], ["Se", "4e", 0, 0.9182, 0.25], ["Se", "8f", 0.0586, 0.0102, 0.1362], ["Se", "8f", 0.0805, 0.5045, 0.6964], ["Se", "8f", 0.2465, 0.0972, 0.237], ["Cl", "8f", 0.0048, 0.2345, 0.3705], ["Cl", "8f", 0.0751, 0.2434, 0.6313], ["Cl", "8f", 0.1816, 0.4029, 0.4898], ["Cl", "8f", 0.2136, 0.3691, 0.0163]], "relaxed_in": "r²SCAN+rVV10", "starting_structure": "a calculated one from the Materials Cloud three-dimensional crystals database, as copied in the data set Massive Atomic Diversity"}, "values": {"mean_charges_e": {"Cu": 0.56, "Ga": 1.65, "Se": 0.05, "Cl": -0.6}, "charges_of_unlike_sites_e": {"Se1": 0.12, "Se2": -0.02, "Se3": 0.08, "Se4": 0.06}, "mean_basin_volumes_Å3": {"Cu": 14.2, "Ga": 10.8, "Se": 28.4, "Cl": 31.7}}, "ground_state": {"method": "r²SCAN+rVV10", "program": "our DFT code", "energy_above_hull_meV_per_atom": 0, "magnetic_order": "none"}, "notes_on_the_results": {"notes": ["The basins leave out 2% of the cell, where the density is under 0.001 electrons per bohr³."]}, "run_times": {"this_property": ["Our DFT code, r²SCAN+rVV10 single point with Bader charges (38 atoms, 40 k-points): 59 s on 16 vCPUs (AMD EPYC)."]}}